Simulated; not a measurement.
{"formula": "Ba2ZnP2", "space_group": "Cmc2_1", "property": "effective masses", "method": {"name": "r²SCAN+rVV10 without spin–orbit coupling or phonons, as the bare bands' conductivity masses, averaged over each edge's carriers at 300 K", "program": "The DFT code and BoltzTraP2 26.3.1"}, "notes": ["A carrier's mass is the harmonic mean over directions.", "The distance to the next band is the least at one k-point, among the states within 0.1 eV of the edge.", "Coordinates of k are in the reciprocal axes of the conventional cell."], "caution": "Some of these results are doubtful; see the notes after them.", "structure": {"cell": {"a": 4.266, "b": 17.926, "c": 7.732}, "sites": [["Ba", "4a", 0, 0.0306, 0], ["Ba", "4a", 0, 0.2094, 0.3133], ["Zn", "4a", 0, 0.3827, 0.0971], ["P", "4a", 0, 0.1599, 0.7154], ["P", "4a", 0, 0.4253, 0.8046]], "relaxed_in": "r²SCAN+rVV10", "starting_structure": "a calculated one from the Open Quantum Materials Database"}, "values": {"electron_mass_mₑ": 0.55, "electron_masses_by_direction_mₑ": {"along c": 0.36, "along a": 0.46, "along b": 1.9}, "electron_density_of_states_mass_mₑ": 1.1, "effective_density_of_conduction_states_at_300_K_per_cm3": 2.8e+19, "conduction_bottom_at": "near k = (0.45, 1, 0)", "distance_to_the_next_conduction_band_eV": 0.84, "hole_mass_mₑ": 0.43, "hole_masses_by_direction_mₑ": {"along a": 0.2, "along b": 0.91, "along c": 1.1}, "hole_density_of_states_mass_mₑ": 0.54, "effective_density_of_valence_states_at_300_K_per_cm3": 1e+19, "valence_top_at": "Γ", "distance_to_the_next_valence_band_eV": 0.41}, "ground_state": {"method": "r²SCAN+rVV10", "program": "dft", "energy_above_hull_meV_per_atom": 31, "magnetic_order": "none"}, "notes_on_the_results": {"notes": ["The gap of these bands, 0.27 eV, is well under HSE06's with spin–orbit coupling, 0.65, so a light band's mass is probably too light.", "The remaining notes are on the crystal's structure and ground state.", "The crystal lies 31 meV per atom above another structure of this formula, one built by analogy with a form of Ba₂ZnAs₂, in space group Ibam.", "In r²SCAN+rVV10, a gap as narrow as this crystal's is often half the real one, or less."], "on_the_method": {"known_error": "These bands' gap is far from HSE06's, which our tests don't cover, and a light band's mass can then be off by a factor of two or more."}}, "run_times": {"this_property": ["r²SCAN+rVV10 single point with band energies, 6 runs (10 atoms, 80 k-points): from 9 s (bands at 42 k-points) to 20 s (bands at 320 k-points) on 16 vCPUs (AMD EPYC), summing to 94 s.", "r²SCAN+rVV10 single point with band energies (10 atoms, 80 k-points, bands at 1 k-point): 12 s on 4 vCPUs (AMD EPYC).", "BoltzTraP2, band interpolation and Boltzmann transport (10 atoms, 4 bands, 534 irreducible k-points): 22 s on 4 vCPUs (AMD EPYC).", "Together these used 27 vCPU-minutes."]}}